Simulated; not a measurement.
{"formula": "CuGa2Te3I", "space_group": "Cm", "property": "band gap", "method": {"name": "HSE06, without phonons or spin–orbit coupling, but for the values that name the coupling", "program": "dft", "known_error": "In our tests on 80 compounds of Cu or Ag, HSE06 missed the measured gap by 0.35 eV on average, and was usually too narrow."}, "notes": ["HSE06's band edges were sought on its k-mesh, at points where the ground state's bands lie at or near their edges, and where its own levels pointed to a narrower gap. So a place that symmetry doesn't fix is usually taken from those bands, and is only rough.", "The change that spin–orbit coupling makes to the gap is from HSE06 made self-consistent with it.", "Coordinates of k are in the reciprocal axes of the conventional cell.", "The remaining notes are on the crystal's structure and ground state.", "r²SCAN binds monovalent Cu in halides too weakly against divalent Cu and the metal, by 0.3 to 0.5 eV for each Cu atom in our tests against measurement. So it makes the real CuCl, CuBr and CuI unstable, and halides with less Cu too stable."], "values": {"band_gap_eV": 1.32, "gap_type": "indirect", "valence_top_at": "Γ", "conduction_bottom_at": "near k = (0.87, 0, −0.01)", "least_direct_gap_eV": 1.37, "least_direct_gap_at": "near k = (0.87, 0, −0.01)", "band_gap_with_spin_orbit_eV": 1.14, "least_direct_gap_with_spin_orbit_eV": 1.25}, "structure": {"cell": {"a": 13.91, "b": 4.183, "c": 7.371, "beta": 99.05}, "sites": [["Cu", "2a", 0, 0, 0], ["Ga", "2a", 0.2535, 0, 0.7362], ["Ga", "2a", 0.4999, 0, 0.4947], ["Te", "2a", 0.4435, 0, 0.8193], ["Te", "2a", 0.6932, 0, 0.5269], ["Te", "2a", 0.9327, 0, 0.3008], ["I", "2a", 0.1911, 0, 0.0491]], "relaxed_in": "r²SCAN+rVV10", "starting_structure": "a calculated one, made by putting other elements into a structure from the Materials Project or the Crystallography Open Database and relaxing it with the learned potential PET-OMat"}, "ground_state": {"method": "r²SCAN+rVV10", "program": "dft", "energy_above_hull_meV_per_atom": 23, "band_gap_eV": 0.71, "band_gap_with_spin_orbit_eV": 0.6, "magnetic_order": "none"}, "run_times": {"this_property": ["HSE06 single point with band energies, 2 runs (7 atoms): 20 s (16 k-points, bands at 3 k-points) and 25 s (80 k-points, bands at 4 k-points) on 16 vCPUs.", "HSE06+SOC single point with band energies (7 atoms, 16 k-points, bands at 3 k-points): 2.3 min on 16 vCPUs (Intel Xeon).", "Together these used 49 vCPU-minutes."]}}